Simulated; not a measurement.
{"formula": "YPuI6", "space_group": "C2", "property": "magnetic ground state among collinear orders", "method": {"name": "r²SCAN+rVV10", "program": "dft", "known_error": "On compounds of Ce, Yb and the actinides in our tests, it told rightly whether a magnet has a net moment or is an antiferromagnet in 29 of 41, and gave moments to 30 of 43 that have no magnetic order."}, "notes": ["The moments are spins alone, and a site's is that within a sphere whose radius is about 0.4 of its atom's shortest bond.", "The values with spin–orbit coupling rest on a further run, with no atom moved and the spins started along c. All the others leave it out. A small change in an actinide's spin doesn't show that the coupling matters little.", "A partly filled 5f shell has several states in r²SCAN, and a calculation can end in one that is up to 0.1 eV per atom above the lowest, with another gap and another ranking of the magnetic orders.", "The moments on plutonium are the spins alone, without the orbital moment, which opposes the spin and is usually as large or larger. The real moments on plutonium, and their order, may be quite different, or they may vanish. With five 5f electrons plutonium's real moment is about 1 μB at most, and with six it is zero, so a larger spin here doesn't mean a larger real moment.", "r²SCAN puts the filled 5f levels of plutonium too high and the empty ones too low, so the real gap may be much wider than r²SCAN's, as it was by 1.5 to 2 eV in our tests of three dioxides.", "With spin–orbit coupling a gap in r²SCAN+rVV10 is usually too narrow, so it needn't be nearer the real one than the gap without."], "caution": "Some of these results are doubtful; see the notes after them.", "structure": {"cell": {"a": 7.626, "b": 13.133, "c": 7.428, "beta": 110.02}, "sites": [["Y", "2a", 0, 0, 0], ["Pu", "2a", 0, 0.3328, 0], ["I", "4c", 0.2428, 0.1635, 0.2543], ["I", "4c", 0.2418, 0.9986, 0.7508], ["I", "4c", 0.2479, 0.8388, 0.2516]], "relaxed_in": "r²SCAN+rVV10", "starting_structure": "a calculated one from the Open Quantum Materials Database"}, "values": {"magnetic_order": "ferromagnetic", "kind_of_order_is_decided_in_this_method": false, "net_moment_μB_per_formula_unit": 5.0, "magnetisation_T": 0.17, "site_moments_μB": {"Pu": 4.92}, "with_spin_orbit": {"sizes_of_spin_moments_μB": {"Pu": 4.74}, "net_spin_moment_μB_per_formula_unit": 4.86}, "without_it_on_the_same_k_points": {"sizes_of_spin_moments_μB": {"Pu": 4.92}, "net_spin_moment_μB_per_formula_unit": 5.0}, "list_of_orders": [{"order": "spins opposed in all of the Pu–Pu pairs at 7.43 Å and none at 7.59 Å", "energy_meV_per_magnetic_atom": -1.1}, {"order": "spins opposed in all of the Pu–Pu pairs at 7.43 Å and 3/4 at 7.59 Å", "energy_meV_per_magnetic_atom": -0.8}, {"order": "spins opposed in all of the Pu–Pu pairs at 7.43 Å and all at 7.59 Å", "energy_meV_per_magnetic_atom": -0.7}, {"order": "parallel spins", "energy_meV_per_magnetic_atom": 0}]}, "ground_state": {"method": "r²SCAN+rVV10", "program": "dft", "energy_above_hull_meV_per_atom": 8}, "notes_on_the_results": {"notes": ["By their coarse meshes of k-points, the list's energies can be several meV off.", "The magnetic order is undecided, since the lowest states are too close to rank with confidence. One of them has opposed spins and no net moment, and the values are for another.", "This is the lowest state found from eight collinear starts. The list's distances and energies, per Pu, are from rougher runs with fewer k-points, on the structure relaxed from parallel spins. With the full k-points, and relaxed only where that promised a gain, the best other state lies 0.1 meV per Pu higher. In the rougher runs, an opposed order at +1.0 meV per Pu has a gap in r²SCAN+rVV10 that is 0.05 eV wider than parallel spins'. The list leaves out further states, from +1.0 up."]}}